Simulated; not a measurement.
{"formula": "Ca2MnTaO6", "space_group": "P-1", "property": "lattice thermal conductivity", "of": {"temperature_K": 300}, "method": {"name": "harmonic phonons by finite displacements in r²SCAN+U", "program": "Our DFT code for the forces and phonopy 4.13 for the interpolation, with our own scripts for the force constants and sums", "known_error": "In our tests of r²SCAN, 11 of 136 crystals with a measured structure had an imaginary mode, and in 7 crystals whose lowest mode was at 20i to 73i cm⁻¹, VASP's lay within 9 cm⁻¹ of it."}, "notes": ["Wavevectors q are in the reciprocal axes of the conventional cell.", "The values leave out spin–orbit coupling.", "The remaining notes are on the crystal's structure and ground state.", "In our tests on oxides, the gap in r²SCAN with a U missed measured ones by 0.5 eV on average, and was about as often too wide as too narrow.", "r²SCAN+U can choose the wrong magnetic order, or give one to a crystal that really has none."], "caution": "The crystal's structure or ground state is in some doubt; see the notes after the results.", "values": {"conductivity_W_per_m_K": null}, "structure": {"cell": {"a": 5.353, "b": 5.389, "c": 5.55, "alpha": 118.53, "beta": 118.52, "gamma": 90.16}, "sites": [["Ca", "2i", 0.2661, 0.7628, 0.5287], ["Mn", "1a", 0, 0, 0], ["Ta", "1e", 0.5, 0.5, 0], ["O", "2i", 0.1503, 0.2376, 0.8934], ["O", "2i", 0.2997, 0.8091, 0.0065], ["O", "2i", 0.3189, 0.3214, 0.5299]], "relaxed_in": "r²SCAN+U (U = 1.7 eV on Mn)", "starting_structure": "a calculated one from the Alexandria database"}, "ground_state": {"method": "r²SCAN+U", "program": "our DFT code", "energy_above_hull_meV_per_atom": 21, "magnetic_order": "antiferromagnetic"}, "notes_on_the_results": {"notes": ["No conductivity was calculated, since the Boltzmann equation needs every phonon to be real.", "There are imaginary modes at 1 of the 8 wavevectors that were calculated. The lowest calculated mode is 111i cm⁻¹ at q = (1/2, 1/2, 1/2). It has 64% of its kinetic energy on O and 36% on Ca. O moves furthest. So the crystal would distort at 0 K, unless zero-point motion prevents it. Heat can make such a structure stable, which harmonic phonons can't show.", "The remaining notes are on the crystal's structure and ground state.", "The crystal lies 21 meV per atom above another structure of this formula, one built by analogy with a form of Ca₂CrTaO₆, in space group P-1 too but with its atoms arranged differently.", "Another structure of this formula, one from the Materials Project in space group P2_1/m, lies 7 meV per atom below the crystal.", "In rougher runs, whose k-points may differ, another magnetic order lies only 0.2 meV per Mn above the one that is given, and has a gap in r²SCAN+U that is about 0.7 eV narrower."]}, "run_times": {"this_property": ["Our DFT code, r²SCAN+U single point, 151 runs (spin-polarised): from 17 s (20 atoms, 108 k-points) to 2.8 min (40 atoms, 54 k-points) on 16 vCPUs, summing to 2.3 h.", "Our DFT code, PBEsol+U single point, 4 runs (20 atoms, spin-polarised): from 11 s (24 k-points, light settings) to 51 s (48 k-points) on 4 vCPUs (Intel Xeon), summing to 2.1 min.", "Our DFT code, PBEsol+U single point (20 atoms, 168 k-points, spin-polarised): 11 s on 16 vCPUs (AMD EPYC).", "Our DFT code, PBEsol+U search for the lowest filling of the orbitals, 2 runs (20 atoms, 12 k-points, spin-polarised, light settings): 8 to 14 s each on 4 vCPUs (Intel Xeon).", "Our DFT code, PBEsol+U relaxation (20 atoms, 48 k-points, spin-polarised, 6 steps): 19 s on 16 vCPUs (Intel Xeon).", "Our DFT code, PBEsol+U single point with band energies, 2 runs (20 atoms, 168 k-points, spin-polarised): 15 s (bands at 7 k-points) and 23 s (bands at 132 k-points) on 16 vCPUs (AMD EPYC).", "Our DFT code, PBEsol+U DFPT permittivity and Born charges with their ground state (20 atoms, 75 k-points, further k-points of its own for the field's response, spin-polarised): 1.8 min on 16 vCPUs (Intel Xeon).", "phonopy, phonon spectrum and thermal properties from given force constants (10 atoms): 7 s on 4 vCPUs (AMD EPYC).", "phonopy, phonon density of states from given force constants (10 atoms): 4 s on 4 vCPUs (AMD EPYC).", "Together these used 38 vCPU-hours."]}}